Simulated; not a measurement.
{"formula": "LiCuPu2S5", "space_group": "Cmc2_1", "property": "magnetic ground state among collinear orders", "method": {"name": "r²SCAN", "program": "dft", "known_error": "On compounds of Ce, Yb and the actinides in our tests, it told rightly whether a magnet has a net moment or is an antiferromagnet in 29 of 41, and gave moments to 30 of 43 that have no magnetic order."}, "notes": ["The moments are spins alone, and a site's is that within a sphere whose radius is about 0.4 of its atom's shortest bond.", "A label such as Pu1 counts that element's sites, in the structure's order.", "The values with spin–orbit coupling rest on a further run, with no atom moved and the spins started along c. All the others leave it out. A small change in an actinide's spin doesn't show that the coupling matters little.", "A partly filled 5f shell has several states in r²SCAN, and a calculation can end in one that is up to 0.1 eV per atom above the lowest, with another gap and another ranking of the magnetic orders.", "The moments on plutonium are the spins alone, without the orbital moment, which opposes the spin and is usually as large or larger. The real moments on plutonium, and their order, may be quite different, or they may vanish. With five 5f electrons plutonium's real moment is about 1 μB at most, and with six it is zero, so a larger spin here doesn't mean a larger real moment.", "The fillings of the 5f orbitals in these states weren't compared, so some of the difference between them may not be a coupling of the spins.", "r²SCAN puts the filled 5f levels of plutonium too high and the empty ones too low, which can close a gap.", "r²SCAN can give a metal moments that are too large, or that the real one lacks, and can choose the wrong order."], "caution": "Some of these results are doubtful; see the notes after them.", "structure": {"cell": {"a": 3.889, "b": 16.266, "c": 10.65}, "sites": [["Li", "4a", 0, 0.2117, 0], ["Cu", "4a", 0, 0.4084, 0.4842], ["Pu", "4a", 0, 0.1265, 0.6837], ["Pu", "4a", 0, 0.1117, 0.3043], ["S", "4a", 0, 0.0324, 0.0651], ["S", "4a", 0, 0.3107, 0.654], ["S", "4a", 0, 0.2977, 0.3379], ["S", "4a", 0, 0.3576, 0.9987], ["S", "4a", 0, 0.4829, 0.2965]], "relaxed_in": "r²SCAN", "starting_structure": "a calculated one from the Alexandria database"}, "values": {"magnetic_order": "antiferromagnetic", "kind_of_order_is_decided_in_this_method": true, "net_moment_μB_per_formula_unit": 0.0, "site_moments_μB": {"Cu": [0.17, -0.17], "Pu1": [4.51, -4.51], "Pu2": [4.51, -4.51], "S1": [0.12, -0.12], "S2": [0.07, -0.07], "S3": [0.07, -0.07], "S4": [0.09, -0.09], "S5": [0.13, -0.13]}, "with_spin_orbit": {"sizes_of_spin_moments_μB": {"Cu": 0.23, "Pu": 4.28, "S": 0.1}}, "without_it_on_the_same_k_points": {"sizes_of_spin_moments_μB": {"Cu": 0.27, "Pu": 4.53, "S": 0.12}}, "list_of_orders": [{"order": "the ground state's order (spins opposed in none of the Pu1–Pu1 pairs at 3.89 Å, none of the Pu1–Pu2 pairs at 4.05 Å, none at 4.08 Å, all at 4.85 Å, none at 5.61 Å, none at 5.64 Å and none of the Pu2–Pu2 pairs at 6.45 Å)", "energy_meV_per_magnetic_atom": -6.7}, {"order": "spins opposed in none of the Pu1–Pu1 pairs at 3.89 Å, none of the Pu1–Pu2 pairs at 4.05 Å, all at 4.08 Å, all at 4.85 Å, none at 5.61 Å, all at 5.64 Å and all of the Pu2–Pu2 pairs at 6.45 Å", "energy_meV_per_magnetic_atom": -4.6}, {"order": "parallel spins", "energy_meV_per_magnetic_atom": 0}]}, "ground_state": {"method": "r²SCAN", "program": "dft", "energy_above_hull_meV_per_atom": 39}, "notes_on_the_results": {"notes": ["By their coarse meshes of k-points, the list's energies can be several meV off.", "The crystal's relaxation moved far from the starting structure.", "Spins are parallel out to 4.08 Å, and opposed in all of the Pu1–Pu2 pairs at 4.85 Å and in none at 5.61 Å. The spins form (010) layers 3.9 to 4.3 Å apart, two up and two down. The pairs that S bridges at over 140° are Cu–S–Pu at 5.19 Å (146°), all parallel; and Pu–S–Pu at 5.61 to 6.45 Å (157 to 167°), all parallel.", "This is the lowest state found from 22 collinear starts. The list's distances and energies, per Pu, are from rougher runs with fewer k-points, on one structure close to the final one. With the two compared states relaxed and with the full k-points, this state lies 32 meV per Pu below the state whose large Pu spins are parallel. The list leaves out further states, from +26 up.", "Spin–orbit coupling takes the ground state's density of states at the Fermi level from 0.63 to 0.85 per eV per atom. So large a change may come from a sharp peak, and is then unreliable."]}}